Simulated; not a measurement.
{"formula": "LiGe", "space_group": "I4_1/amd", "property": "plasma frequency and Fermi velocity", "method": {"name": "r²SCAN", "program": "The DFT code and BoltzTraP2 26.3.1", "known_error": "In our tests on 28 metals, its plasma frequencies missed the measured ones by 13% in the median and were mostly too high, most of all in the magnets Fe and FeSn, at 1.7 and 2.6 times the measured."}, "notes": ["BoltzTraP2 interpolated the bands from 1872 irreducible k-points. The sums over the Fermi surface are at 300 K, without spin–orbit coupling. The plasma frequency is Drude's, unscreened. All electrons are taken to have one mean free path λ, which isn't calculated. Correlations that make electrons heavier are left out.", "The remaining notes are on the crystal's structure and ground state.", "A real form can lie above another if it is made at high pressure or temperature. DFT can also misrank two forms, as r²SCAN puts rutile above anatase, and hcp Co above bcc."], "caution": "The crystal's structure or ground state is in some doubt; see the notes after the results.", "values": {"plasma_frequency_eV": 4.86, "rms_fermi_velocity_1e5_m_per_s": 8.39, "resistivity_times_mean_free_path_1e-16_ohm_m2": 18.4, "lowest_plasma_frequency_eV": 4.54, "highest_plasma_frequency_eV": 5.01, "resistivity_times_mean_free_path_along_best_axis_1e-16_ohm_m2": 17.3, "resistivity_times_mean_free_path_along_worst_axis_1e-16_ohm_m2": 21.3}, "structure": {"origin_choice": 2, "cell": {"a": 4.029, "c": 23.198}, "sites": [["Li", "4a", 0, 0.75, 0.125], ["Li", "8e", 0, 0.25, 0.0373], ["Ge", "4b", 0, 0.25, 0.375], ["Ge", "8e", 0, 0.25, 0.2009]], "relaxed_in": "r²SCAN", "starting_structure": "a calculated one from the Materials Project"}, "ground_state": {"method": "r²SCAN", "program": "dft", "energy_above_hull_meV_per_atom": 34, "magnetic_order": "none"}, "notes_on_the_results": {"notes": ["The plasma frequency is 5.01 eV in the ab plane and 4.54 along c, with a root mean square of 4.86. On their own k-mesh, these sums have 0.20 states per eV and atom at the Fermi level.", "The resistivity times λ is 17.3 × 10⁻¹⁶ Ω m² in the ab plane and 21.3 along c, with a harmonic mean of 18.4.", "The remaining notes are on the crystal's structure and ground state.", "The crystal lies 34 meV per atom above another structure of this formula, a measured one (COD 4030886) in space group I4_1/a."]}, "run_times": {"this_property": ["r²SCAN single point with band energies (12 atoms, 256 k-points, bands at 51 k-points): 11 s on 4 vCPUs (AMD EPYC).", "r²SCAN single point with band energies, 8 runs (12 atoms, 256 k-points): from 8 s (bands at 106 k-points) to 37 s (bands at 1,872 k-points) on 16 vCPUs (AMD EPYC), summing to 2.5 min.", "BoltzTraP2, band interpolation and Boltzmann transport, 5 runs (12 atoms, 6 bands): from 6 s (51 irreducible k-points) to 32 s (1,872 irreducible k-points) on 4 vCPUs (AMD EPYC), summing to 69 s.", "Together these used 46 vCPU-minutes."]}}